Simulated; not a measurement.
{"what": "the Ge 2p and O 1s XPS lines at a defect", "defect": "a vacancy of O", "place": "3.5 Å into the amorphous GeO₂ from interface 2, Ge(001) under GeO₂", "stack": "GeO₂ on Ge(001)", "series": ["XPS lines: the O vacancy in a stack of GeO₂ on Ge(001), by its depth at interface 2, Ge(001) under GeO₂"], "model": "The clean cell has 193 atoms and is 11.4 × 11.4 Å in the plane. It repeats 18 Å of Ge and 11 Å of amorphous GeO₂, with no vacuum. In the plane the Ge has r²SCAN's lattice constant (a = 5.677 Å). The film is one small, fully bonded network of about 3.6 g/cm³, which stands in for the glass. The channel's atoms with one, two and three bonds to O number 4, 4 and 0 at interface 1, and 1, 4 and 3 at interface 2. The cell is one of 48 networks that were annealed by switching bonds under a model of springs, with six H atoms on chosen sorts of site. The learned potential PET-MAD relaxed the lowest, and r²SCAN chose among eight for a low energy, a clean gap, a small field in the channel and a usual density. The cell was aged until 47 anneals and pushes with PET-MAD proposed nothing that r²SCAN put 0.01 eV lower. r²SCAN then relaxed its atoms and its period. A real interface has many local structures, and this is only one.", "method": "XPS binding energies by ΔSCF in VASP 6.6.1, with plane waves to 420 eV and PAW potentials, in the screened hybrid HSE06, the meta-GGA r²SCAN and the GGA PBEsol, each self-consistent. A binding energy is the total energy with one core electron taken from one atom, less the ground state's, with the atoms held. The valence electrons relax about the hole. The hole is spherical and has no spin, and the other core electrons are frozen, so there are no multiplets, spin–orbit splittings, satellites or widths. The structures were relaxed beforehand in our DFT code's HSE06. The runs have the one k-point (¼, ¼, ¼). The electron leaves the cell, and the hole's periodic images are removed by this study's own solution of Komsa and Pasquarello's model, with the layers' calculated optical permittivities. That leaves a lone hole at its nearest interface, with the thick layer on each side going on for ever, and with any layer of under 8.5 Å between them as it is. No layer has free carriers. The defect has the lowest form that a search found near its site, from starts that were built by rule or proposed by learned potentials. It's named as it was built, and its bonds show what it became. Only a few of the added and near atoms have a hole. Most near ones were picked for a bond to an added atom or for the largest change of their potential in our DFT code, so they aren't typical. Each charge has the spin that a search for lower electronic states found in our DFT code, and keeps it with the hole. Of the charges that stayed at the defect, those given are up to three that HSE06 has lowest as the Fermi level crosses the gap of Ge, with the one at its top, and the neutral one of a bare O vacancy. None under −4 was tried, and those over +4 only for some impurities and added protons. The defect's own images are removed by that model too, with static permittivities, and its cell is lined up with the clean stack at the far atoms. The PAW files are Ge_d_GW, H and O. VASP's warning from BRMIX comes once, as a charged cell's run starts from neutral atoms' densities, and is harmless there. Where mixing didn't settle, a run went on by direct minimisation, and any error from FEXCP is that first try's.", "known_errors": "Against measurements, this study's HSE06 values (r²SCAN's at metals) were off on average by 0.32 eV (28.4%) in 55 shifts of atoms at interfaces or defects (with the right sign in 50 of the 51 of 0.3 eV or more), 0.33 eV (12.1%) in 16 shifts between layers (with the right sign in 16 of the 16 of 0.3 eV or more) and 0.42 eV (42% of a typical shift of 1 eV) in 38 lines counted from another element's or from a metal's Fermi level. Our marks are 25% with nine right signs in ten for each of the first two groups, and 0.5 eV for the third. By those, the first misses. Without GeO₂'s values, whose miss led us to change Ge's PAW file, the first group was 0.29 eV (26.6%) off, and the first misses. 49 more measured values have no calculated one. A measured peak's assignment to a bonding is itself often inferred, and some were measured on another shell, as Ga's and Ge's 3d. Of the shifts in the first two groups, Ge's 5 were 0.70 eV (39%) off, too small; O's 12 were 0.50 eV (32.1%) off. As a test of the frozen core, HSE06's shifts between gas molecules were set against all-electron ΔSCF in PySCF: Ge 2p was, on average over 4 shifts, 0.04 eV (1%) too large; O 1s was, on average over 15 shifts, 0.02 eV (1%) off. In r²SCAN, a cell of twice the area moved six shifts in three clean stacks by up to 0.04 eV (4% of a shift of 1 eV), and a 4 × 4 mesh of k-points by up to 0.01. A shift between two layers includes this model's interface dipole. Its error can only be judged from the band offsets, which have the functional's own error too. In our DFT code's HSE06 its barrier for holes from Ge into amorphous GeO₂, as a mean over its interfaces, is 0.64 eV (16%) under the median of 3 laboratories' measurements, which span 0.9 eV. Over this study's defects the size checks average 0.02, 0.03 and 0.07 eV at charges 0, ±1 and ±2 (about 9, 3 and 6% of the initial-state changes), though far-reaching forms have none. At ±3 and ±4, where few have one, the correction for the defect's images averages 0.4 eV (25%). No higher charge has one, so those are the least sure. ", "notes": ["A hole and its periodic images can pull an empty level under the filled ones, and the lowest state then has electrons in that level, which sudden photoemission need not put there. Where that happened or was likely, or the run didn't settle, the value is instead that of the state which direct minimisation reaches from the ground state's orbitals, with no empty bands, of which VASP warns. That is so in HSE06 and r²SCAN for Ge125 in the clean stack, and in PBEsol for Ge124 in the clean stack, O166 in the clean stack and Ge116 in the clean stack, and in HSE06, r²SCAN and PBEsol for Ge110 in the clean stack, and in r²SCAN and PBEsol for O193 in the clean stack, and in r²SCAN for O193 in charge 0.", "No value is given where the hole pulls an empty level under the filled ones, and draws electrons into it, which sudden photoemission need not do. That is so in PBEsol for Ge125 in the clean stack and O193 in charge 0, and in r²SCAN and PBEsol for Ge116 in charge 0 and Ge110 in charge 0.", "No value is given where a run didn't converge or gave no result. That is so in HSE06 for Ge116 in charge 0 and Ge110 in charge 0."], "conventions": "A shift is positive where the binding energy is higher, and counts from a layer's mean line in the clean stack: Ge 2p from that of the Ge and O 1s from that of the amorphous GeO₂. A mean line is that of the layer's regular inner atoms, with their mean initial state and the mean screening of up to three of them. A shift's initial-state part is that of the core's Kohn–Sham level in the ground state, and its final-state part is the rest, which comes from how the hole is screened. Each binding energy is calculated as a difference from the same line in a gas, and put on an absolute scale by the measured O 1s at 539.9 eV in H₂O (as given in Huang, J. Chem. Theory Comput., 20, 7990, 2024). A shift uses no measured value. The valence edge of Ge is its bulk's, at the layer's middle in the clean stack, in each functional's own bands, and a crystal's includes spin–orbit coupling. Its distance from this cell's last filled level is our DFT code's, with r²SCAN's for PBEsol. A measurement from the Fermi level is higher by that level's height over the edge. An IAO charge is an atom's charge in our DFT code's intrinsic atomic orbitals, in HSE06, without the hole. Atoms keep their numbers in the clean stack. A depth counts from the plane that divides two layers, which an interface's own atoms can lie on either side of. Both interfaces are Ge(001) under GeO₂. Added atoms follow the last. A change is an atom's binding energy with the defect, less its own in the clean stack. Places in Å count from the defect's centre, with z across the layers. A size check is what a cell of twice the area, relaxed again, would add to a line's initial-state part, going by the potential at that atom in our DFT code's HSE06. The values don't include it.", "mean_lines_of_the_clean_stack": [{"line": "Ge 2p", "layer": "Ge", "inner_atoms": 65, "of_which_a_hole_counts_in_the_mean": 1, "shift_eV": "the zero", "Ge 2p binding energy from the valence edge of Ge, less that of gaseous GeH₄ from the vacuum, eV": {"HSE06": -7.53, "r²SCAN": -7.45, "PBEsol": -7.22}, "standard_deviation_of_their_initial_state_shifts_in_PBEsol_eV": 0.04, "slope_of_the_layer's_initial_state_shifts_along_z_in_PBEsol_eV_per_nm": -0.03, "part of the line that is screening by the other layers, in the continuum model, eV": 0.02}, {"line": "Ge 2p", "layer": "amorphous GeO₂", "inner_atoms": 11, "of_which_a_hole_counts_in_the_mean": 3, "shift_eV": {"HSE06": 2.38, "r²SCAN": 2.33, "PBEsol": 2.14}, "Ge 2p binding energy from the valence edge of Ge, less that of gaseous GeH₄ from the vacuum, eV": {"HSE06": -5.15, "r²SCAN": -5.12, "PBEsol": -5.09}, "standard_deviation_of_their_initial_state_shifts_in_PBEsol_eV": 0.16, "slope_of_the_layer's_initial_state_shifts_along_z_in_PBEsol_eV_per_nm": -0.06, "part of the line that is screening by the other layers, in the continuum model, eV": -0.22}, {"line": "O 1s", "layer": "amorphous GeO₂", "inner_atoms": 24, "of_which_a_hole_counts_in_the_mean": 3, "shift_eV": "the zero", "O 1s binding energy from the valence edge of Ge, eV": {"HSE06": 531.34, "r²SCAN": 531.52, "PBEsol": 531.73}, "standard_deviation_of_their_initial_state_shifts_in_PBEsol_eV": 0.15, "slope_of_the_layer's_initial_state_shifts_along_z_in_PBEsol_eV_per_nm": -0.06, "part of the line that is screening by the other layers, in the continuum model, eV": -0.24}], "the_same_atoms_in_the_clean_stack": [{"atom": "Ge116", "place": "2.6 Å into the amorphous GeO₂ from interface 2", "bonds_angstrom": {"O140": 1.73, "O153": 1.748, "O149": 1.754, "O168": 1.754}, "iao_charge": 1.67, "Ge 2p shift, eV": {"HSE06": 2.16, "r²SCAN": 2.07, "PBEsol": 1.9}, "parts_of_PBEsol's_shift_eV": {"initial_state": 0.2, "final_state": 1.7}}, {"atom": "Ge110", "place": "4.0 Å into the amorphous GeO₂ from interface 2", "bonds_angstrom": {"O153": 1.75, "O191": 1.758, "O166": 1.768, "O193": 1.8}, "iao_charge": 1.68, "Ge 2p shift, eV": {"HSE06": 2.7, "r²SCAN": 2.64, "PBEsol": 2.42}, "parts_of_PBEsol's_shift_eV": {"initial_state": 0.53, "final_state": 1.89}}, {"atom": "O193", "place": "4.9 Å into the amorphous GeO₂ from interface 2", "bonds_angstrom": {"Ge125": 1.757, "Ge110": 1.8}, "bond_angles_degrees": [133], "iao_charge": -0.81, "O 1s shift, eV": {"HSE06": 0.27, "r²SCAN": 0.27, "PBEsol": 0.24}, "parts_of_PBEsol's_shift_eV": {"initial_state": 0.33, "final_state": -0.09}}], "with_the_defect": [{"charge": "0", "net_spin_moment_mu_B": 0, "Fermi levels at which our DFT code's HSE06 has it lowest of the charges that stayed at the defect, in eV over the valence edge of Ge where that layer comes nearest, in a gap of 0.67 eV": [0.0, 0.67], "place": "3.5 Å into the amorphous GeO₂ from interface 2", "new_bonds_angstrom": {"Ge110–Ge116": 2.77}, "atoms_with_a_hole": [{"atom": "Ge116", "which": "1.4 Å from the defect's centre", "place": "2.7 Å into the amorphous GeO₂ from interface 2", "bonds_angstrom": {"O140": 1.753, "O149": 1.771, "O168": 1.781, "Ge110": 2.771}, "iao_charge": 1.25, "size_check_eV": 0.01}, {"atom": "Ge110", "which": "1.4 Å from the defect's centre", "place": "3.8 Å into the amorphous GeO₂ from interface 2", "bonds_angstrom": {"O191": 1.782, "O166": 1.792, "O193": 1.834, "Ge116": 2.771}, "iao_charge": 1.27, "size_check_eV": 0.0}, {"atom": "O193", "which": "2.8 Å from the defect's centre", "place": "4.8 Å into the amorphous GeO₂ from interface 2", "bonds_angstrom": {"Ge125": 1.766, "Ge110": 1.834}, "bond_angles_degrees": [134], "iao_charge": -0.81, "O 1s shift, eV": {"HSE06": -0.14, "r²SCAN": -0.15}, "change_eV": {"HSE06": -0.4, "r²SCAN": -0.42}, "size_check_eV": 0.0}], "near_atoms_angstrom": {"Ge116": [0.98, -0.71, 0.76], "Ge110": [-0.65, 1.24, -0.33], "O166": [0.54, 2.12, -1.33], "O149": [0.16, -2.06, 1.57], "O140": [2.07, -1.61, -0.28], "O191": [-1.24, 2.21, 1.05], "O193": [-2.2, 1.05, -1.3], "O168": [2.04, -0.04, 2.03], "O137": [0.93, 0.03, -2.88], "Ge129": [1.83, 1.39, -2.3], "O176": [-2.02, -0.85, 2.57], "O190": [3.18, 0.95, -1.29], "O178": [1.94, 2.61, 1.74], "Ge100": [-0.75, -1.96, 3.07], "O138": [0.56, -2.64, -2.62], "Ge128": [3.06, 1.38, 2.29], "Ge117": [0.92, -1.43, -3.8]}, "PBEsol's initial-state changes of the near atoms' lines, with no hole, eV": {"Ge116 2p": 0.09, "Ge110 2p": 0.1, "O166 1s": -0.01, "O149 1s": -0.02, "O140 1s": -0.08, "O191 1s": -0.01, "O193 1s": -0.12, "O168 1s": -0.01, "O137 1s": 0.1, "Ge129 2p": 0.03, "O176 1s": 0.0, "O190 1s": -0.08, "O178 1s": -0.07, "Ge100 2p": 0.01, "O138 1s": -0.03, "Ge128 2p": -0.03, "Ge117 2p": 0.04}}], "median minutes for one hole on 32 CPUs, with each functional starting from the last one's orbitals": {"PBEsol": 7.4, "r²SCAN": 12.6, "HSE06": 73.5}, "run_times": ["single points of the ground state in VASP, in PBEsol, then r²SCAN, then HSE06, 2 runs (192 to 193 atoms): 4,748 to 6,441 s each on 32 vCPUs (AMD EPYC).", "single points with a core hole in VASP, in PBEsol, then r²SCAN, then HSE06, 13 runs (192 to 193 atoms): 4,465 to 19,117 s each on 32 vCPUs (AMD EPYC, Intel Xeon).", "single points in VASP, with no result as it passed its time limit: 43,204 s on 32 vCPUs (AMD EPYC).", "single points with a core hole and no empty bands in VASP, from PBEsol's ground state, in PBEsol, then r²SCAN, then HSE06, 3 runs (193 atoms): 17,667 to 20,409 s each on 32 vCPUs (AMD EPYC).", "single points with a core hole and no empty bands in VASP, from PBEsol's ground state, in PBEsol, 3 runs (193 atoms): 671 to 823 s each on 32 vCPUs (AMD EPYC).", "single points with a core hole and no empty bands in VASP, from PBEsol's ground state, in PBEsol, then r²SCAN, 4 runs (192 to 193 atoms): 1,491 to 3,698 s each on 32 vCPUs (AMD EPYC, Intel Xeon)."]}